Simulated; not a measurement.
{"title": "A matched pair for the selective deposition of HfO₂: Hf(NMe₂)₄, with no inhibitor, on W(110) and on AlN", "precursor": "Hf(NMe₂)₄ [tetrakis(dimethylamido)hafnium]", "series": ["Selective deposition: Hf(NMe₂)₄ [tetrakis(dimethylamido)hafnium], with no inhibitor, on two surfaces. The first is bare W(110), and the second is each member in turn"], "method": "Plane-wave PAW DFT, on periodic slabs. Learned potentials quenched any glass and proposed the poses and paths, and r²SCAN+rVV10 refined the lowest, so it gives the structures, bond lengths and charges. The other functionals' energies are single points on those structures, with hybrids only where the slab has a gap. A lower pose or path may exist, and only a few sorts of first reaction were searched.", "known_errors": "Such calculations failed our test of whether they predict a measured selectivity. A kinetic rule, which we fixed beforehand, turned their energies into a call of growth on one surface, on the other, or with no selectivity. It was right for 22 of 50 published cases (44%), where always saying “no selectivity” is right for 25. Of the 25 selective cases it got 6 and had 3 backwards, and it called 9 of the other 25 selective. Where all the functionals agreed it was right for 19 of 38. On 24 further cases it got 11, as does that same guess. This tests the slabs, the energies and that rule together, and says nothing of any one energy's accuracy. The simpler comparisons of rates that are given here weren't tested themselves, and neither they nor the methods' agreement should be read as a forecast of whether or where a film grows. Each surface is one small, ideal patch, which is taken to stay as it is. A rate is that of the most reactive site that was found, however scarce, so a face with few such sites can seem as reactive as one with many. Steps, grain boundaries, dirt, later reactions, the precursor's decomposition in the gas and the growth of nuclei are left out, so a ratio of first steps' rates isn't a film's selectivity. This method's transition states missed our check against measurements: r²SCAN+rVV10 put 18 of 19, mostly of small molecules on silicon and metals, lower against the gas than experiments do, and was off by 0.38 eV on average (76% of their mean size, or 3.7 decades in a rate at 250 °C), and rev-vdW-DF2 by 0.30 eV (59%). A second check judged r²SCAN+rVV10's mean errors by pass marks that we fixed beforehand. Its measurements are mostly of small molecules, and its desorptions mostly of weakly bound ones, near 200 K. The 55 free-energy barriers to desorption from metals were 22% off, mostly too high, which passes, but is no better than guessing one value for all (rev-vdW-DF2 was 30% off, mostly too low, and misses). Without Au and Ag r²SCAN+rVV10's error is 32%, which would miss. The 31 on bare oxides and graphite were 18% off, which passes (rev-vdW-DF2 was 29% off, and misses). The 20 prefactors of desorption were 1.5 decades off, mostly too high, which only just passes, but is no better than guessing one value for all. The 16 free-energy barriers to a first reaction on metals were 26% off, mostly too low, which misses (rev-vdW-DF2 was 26% off, mostly too low, and misses). The 14 free-energy barriers to a layer's decomposition on metals were 51% off, mostly too high, which misses, and is no better than guessing one value for all (rev-vdW-DF2 was 50% off, and misses). The worst was four times too high, in a perfect layer that left its fragments no free site, and 3 more layers gave no value. The 10 chances that a precursor reacts at a collision were 4.2 decades off, too high in 8, which misses, and is no better than guessing one value for all (rev-vdW-DF2 was 4.0 decades off, too high in 8, and misses). About half of those references are our estimates from the dose that saturates a face, whereas the calculation is for its best site. The 12 chances that H₂ or CH₄ reacts at a collision with a metal were 1.6 decades off, too high in 12, which passes (rev-vdW-DF2 was 1.0 decades off, too high in 10, and passes). The 43 full layers' densities were 27% off, which misses. On metals the outcome was right for 42 of 43 molecules that react on heating, and 18 of 27 that leave whole, which misses. Another 5 of its slowest cases hadn't ended. No rate was checked for a precursor of Mo, Ru or Hf, on a native oxide, or for any precursor on a layer.", "definitions": "Energies are electronic ones, in eV, with no zero-point term. A binding energy, a top and a reaction energy count from the surface and the molecule apart, and are negative where they lie lower. A reaction's top is its highest saddle, or what stands in for one, and its products may lie higher still. Its barrier is that top above the whole molecule's bound state, as it's given. No barrier was searched between that state and the gas or a path's start, so the desorption barrier is taken as the binding's size. A reaction's values are those of the site where its path was followed, and its product may lie lower at another. A table of the fastest reaction's rates takes each method's own fastest at each temperature. A star marks what is bound to the surface, and ·H a molecule or ligand that has taken up a hydrogen.", "rates": {"about": "Rates are by transition-state theory, from each named method's energies on r²SCAN+rVV10's structures, with a value for each temperature. The spread is the range of the methods' logarithms. rev-vdW-DF2 and optB88-vdW are close kin, so their agreement shows little. Gases are ideal, with their translation, rigid rotation, symmetry number and spin. Calculated vibrations are r²SCAN+rVV10's harmonic ones, of the whole molecule and of the surface's light atoms that it engages. A small imaginary one counts as real, and any under 50 cm⁻¹ is raised to that. Estimated vibrations come from a rule of ours, which turns a gas's rigid motions into soft vibrations and is fitted to calculated ones, so their prefactors are only typical ones. On 919 calculated states, most of them outside that fit, it misses the free energy's thermal part by 12% on average (about 13-fold in a rate at 280 °C), and by far more with bulky ligands, so it's shifted to match a like calculated state where there is one. Every site is taken to cover 0.2 nm², to match the calculated one, to ignore its neighbours and to trap each molecule that strikes it while it's empty. Desorption follows from that by detailed balance. “At once” marks a constant over kT/h, about 10¹³ s⁻¹, where this theory fails and no spread is given. A reaction's rate is how fast an unreacted site is converted for good, if that were its only reaction. A product can fall back until its by-product leaves, or until a further step uses it up, which is assumed to take a second. Only the time that a site spends unreacted is counted, so a rate can exceed that step's. An H atom that splits off an arriving molecule on a metal is assumed not to return. The rate includes the wait for a molecule, so it can't exceed the collisions, and methods that all reach that limit may still differ on the barrier. Tunnelling, other conformers and a weakly bound molecule's free gliding are left out, so the spread isn't the whole error. These are single steps on an ideal face, and not rates of growth.", "celsius": [150, 250, 350], "pressures_Pa": {"precursor": 10}}, "surfaces": {"W(110)": {"is": "bare W(110)", "work_function_eV": {"r²SCAN+rVV10": 4.99}}, "AlN": {"is": "AlN(0001), with NH₂ on three in four of the top Al atoms and NH₃ on the rest", "note": "The slab is undoped, so the field of the crystal's spontaneous polarisation isn't screened by carriers. Its lowest empty level lies at its back, which narrows its gap and can take an adsorbate's electron.", "slab's_band_edges_from_the_vacuum_eV": {"r²SCAN+rVV10": {"highest_filled": -5.23, "lowest_empty": -2.34}, "HSE06-D3(BJ)": {"highest_filled": -5.87, "lowest_empty": -2.4}}}}, "precursor_on_the_clean_surfaces": {"W(110)": {"cell": "1.13 nm², 64 atoms before the gas, 3×3 k-points and 510 eV", "whole_molecule": {"held_by": "3 bonds between its Hf and the face's W and 3 bonds between its N and the face's W", "shortest_distances_Å": {"its Hf to the face's W": 2.97, "its N to the face's W": 2.3}, "its_most_stretched_bond": "Hf–N, by 7%", "bader_charge_of_the_bound_molecule_e": -0.37, "binding_energy_eV": {"r²SCAN+rVV10": -4.02, "rev-vdW-DF2": -3.41, "optB88-vdW": -3.36, "spread": "0.66 eV (16%)"}, "vibrations": "calculated", "desorption": {"log10_prefactor_per_second_at_250_C": 23.8, "log10_rate_constant_per_second": {"r²SCAN+rVV10": [-23.7, -14.6, -8.5], "rev-vdW-DF2": [-16.6, -8.8, -3.6], "optB88-vdW": [-15.9, -8.3, -3.2], "spread": [7.8, 6.3, 5.3]}}}, "fastest_reaction_by_r²SCAN+rVV10_at_250_C": {"equation": "Hf(NMe₂)₄ → C₈H₂₃HfN₄* + H*, by C–H scission", "sort": "scission of one of its C–H bonds", "lengths_at_its_top_Å": {"C–H, parting": 1.48}, "bader_charge_of_the_gas's_atoms_at_its_end_e": -1.24, "barrier_eV": {"r²SCAN+rVV10": 0.4, "rev-vdW-DF2": 0.37, "optB88-vdW": 0.44, "spread": "0.07 eV (18%)"}, "top_eV": {"r²SCAN+rVV10": -3.62, "rev-vdW-DF2": -3.04, "optB88-vdW": -2.92, "spread": "0.70 eV (19%)"}, "reaction_energy_eV": {"r²SCAN+rVV10": -4.89, "rev-vdW-DF2": -4.13, "optB88-vdW": -3.96, "spread": "0.93 eV (19%)"}, "vibrations": "calculated", "log10_prefactor_per_second_at_250_C": 13.2}, "log10_rate_of_the_fastest_reaction_per_site_per_second": {"r²SCAN+rVV10": [4.1, 4.1, 4.0], "rev-vdW-DF2": [4.1, 4.1, 4.0], "optB88-vdW": [4.1, 4.1, 4.0], "spread": [0.0, 0.0, 0.0]}, "other_reactions": [{"equation": "Hf(NMe₂)₄ → Hf(NMe₂)₃* + NMe₂*", "doubts": ["Some of these results are doubtful; see the notes after them."], "r²SCAN+rVV10": {"top_eV": -3.58, "reaction_energy_eV": -4.24}, "notes_on_the_results": {"doubts": ["At 250 °C its product mostly falls back.", "One of its bonds parts where no saddle was located, so its saddle is that of another stage."]}}]}, "AlN": {"cell": "1.00 nm², 144 atoms before the gas, 1×1 k-points and 510 eV", "whole_molecule": {"held_by": "no bond or hydrogen bond, going by distances", "shortest_distances_Å": {"its H to the face's H": 2.07}, "bader_charge_of_the_bound_molecule_e": 0.0, "binding_energy_eV": {"r²SCAN+rVV10": -0.78, "rev-vdW-DF2": -0.64, "optB88-vdW": -0.98, "HSE06-D3(BJ)": -0.8, "ωB97M-V": -0.89, "spread": "0.34 eV (44%)"}, "vibrations": "calculated", "desorption": {"log10_rate_constant_per_second": {"r²SCAN+rVV10": [11.8, "at once", "at once"], "rev-vdW-DF2": ["at once", "at once", "at once"], "optB88-vdW": [9.5, 11.5, 12.8], "HSE06-D3(BJ)": [11.6, "at once", "at once"], "ωB97M-V": [10.6, 12.4, "at once"]}}}, "fastest_reaction_by_r²SCAN+rVV10_at_250_C": {"equation": "N–H* + Hf(NMe₂)₄ → N–Hf(NMe₂)₃* + HNMe₂", "doubts": ["Some of these results are doubtful; see the notes after them."], "sort": "exchange of its NMe₂ with the face's N–H", "lengths_at_its_top_Å": {"N–H, parting": 1.39, "H–N, forming": 1.22, "Hf–N, forming": 2.54}, "barrier_eV": {"r²SCAN+rVV10": 0.66, "rev-vdW-DF2": 0.78, "optB88-vdW": 0.77, "HSE06-D3(BJ)": 0.74, "ωB97M-V": 0.71, "spread": "0.12 eV (18%)"}, "top_eV": {"r²SCAN+rVV10": -0.13, "rev-vdW-DF2": 0.14, "optB88-vdW": -0.21, "HSE06-D3(BJ)": -0.06, "ωB97M-V": -0.19, "spread": "0.35 eV (269%)"}, "reaction_energy_with_the_by_product_in_the_gas_eV": {"r²SCAN+rVV10": -1.3, "rev-vdW-DF2": -0.94, "optB88-vdW": -1.22, "HSE06-D3(BJ)": -1.4, "ωB97M-V": -1.63, "spread": "0.69 eV (53%)"}, "desorption_barrier_of_the_by_product_eV": "The products lie under 0.1 eV higher apart than where the path ended, which may be a strained state.", "vibrations": "calculated", "log10_prefactor_per_second_at_250_C": 11.1, "notes_on_the_results": {"doubts": ["A neighbouring proton served, and at the path's end its group hasn't got the reacting group's own in return.", "On its path the molecule comes near its periodic image, so the values include that contact."]}}, "log10_rate_of_the_fastest_reaction_per_site_per_second": {"r²SCAN+rVV10": [-4.1, -4.2, -4.2], "rev-vdW-DF2": [-7.3, -6.7, -6.3], "optB88-vdW": [-2.9, -3.2, -3.4], "HSE06-D3(BJ)": [-4.7, -4.6, -4.6], "ωB97M-V": [-2.8, -3.2, -3.5], "spread": [4.5, 3.5, 2.9]}}}, "comparison": {"about": "These are calculated steps on ideal slabs, and no forecast of whether or where a film grows, even where the methods agree. A rule that we built on such steps called 22 of 50 published cases of selective deposition rightly (44%), where always saying “no selectivity” gets 25. What follows comes from the same states as the rates above. The precursor's uptake is how often an empty site gains it for at least a second. Where the bound molecule stays that long, every collision is assumed to count, less any that a calculated saddle before that state turns back. Otherwise it's the collisions times the chance of its likeliest reaction that leaves its central atom there. It has a range where a product can fall back or carry that atom off, or where the whole molecule, if it ignored its neighbours, would fill most sites but leaves within a second, as the further step that uses that state up takes a second or no time. Where r²SCAN+rVV10 has a by-product leave within that second, its calculated exit is the further step, and gives no range.", "log10_of_the_precursor's_uptake_on_W(110)_over_that_on_AlN": {"r²SCAN+rVV10": [8.2, 8.2, 8.2], "rev-vdW-DF2": [11.4, 10.8, 10.4], "optB88-vdW": [7.1, 7.3, 7.4], "spread": [4.3, 3.5, 3.0]}, "at_250_C": "By r²SCAN+rVV10, on W(110) the precursor binds by 4.0 eV and stays, and is assumed to be taken up at every collision, which is an upper limit, as any barrier on its way in is left out. On AlN the precursor is taken up by reacting (N–H* + Hf(NMe₂)₄ → N–Hf(NMe₂)₃* + HNMe₂), at about 10^-4 s⁻¹. Its calculated uptake is at least tenfold faster on W(110) by all 3 methods."}, "run_times": {"about": "Measured hours of all the calculations that this pair draws on, most of which other records share. A card is a GPU.", "programs": ["dft", "dft", "PET-MAD-S 1.6.0", "simple-dftd3 1.7"], "r²SCAN+rVV10": {"core_hours": 324.37}, "rev-vdW-DF2": {"core_hours": 15.56}, "optB88-vdW": {"core_hours": 13.55}, "HSE06-D3(BJ)": {"core_hours": 0.04, "card_hours": 0.03}, "ωB97M-V": {"core_hours": 0.09, "card_hours": 0.04}, "searches, and other runs": {"core_hours": 92.4, "card_hours": 0.05}}}